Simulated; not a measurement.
{"subject": "A step of wet etching: the Si–Ge bond of SiH₂(GeH₃)–GeH₃, attacked in water by HF, with 6 further water molecules", "context": "The cluster is a free molecule that stands for one site of SiGe, with no lattice to hold it. The etchant is met in dilute HF. Clusters and etchants are crossed systematically, so this needn't be a workable etch, and one step's rate isn't a film's etch rate.", "cluster_smiles": "[GeH3][SiH2:1][GeH3:2]", "etchant_smiles": "[FH:3]", "numbered_atoms": "1 is the centre, 2 leaves it, and 3 or an atom like it attacks. Protons on N, O, S and halogens are free to move, so the names are of the starting forms.", "total_charge": 0, "method": {"search": "A learned potential (OrbMol-v2), with a correction for the solvent that we fitted to DFT, searched at random for the complexes, intermediates and saddles, with protons passing directly or by way of the other molecules. It kept only paths on which the named etchant breaks the named bond, though a water may bind the centre too, and which leave the cluster's other bonds whole. So an attack by another of the molecules, on another bond or on a capping group may be faster. Most of that search ran on a quicker network that we taught to copy the potential, which then refined the lowest. All structures are closed shells, so no path by way of radicals, or of the solid's own electrons and holes, was searched.", "structures_and_vibrations": "B3LYP-D4 in PySCF, in a C-PCM continuum of water with SMD's radii (but at least 2 Å for metals), then converged the lowest candidates, followed each saddle downhill to both its ends by relaxations in short steps, and gave the vibrations, by differences of its forces. Its basis is def2-SVP on H to F, and def2-TZVP on heavier atoms without the main groups' f functions, with diffuse functions on N, chalcogens and halogens. Every structure, vibration and energy here is from DFT or beyond. ", "energies": "Final energies are single points by PySCF, in the def2-TZVPD basis with density fitting, in SMD's continuum of water at 25 °C, with SMD18's radii for Br and I and at least 2 Å for each metal. Elements past Kr have def2's scalar-relativistic core potentials, and there is no other relativity, no spin–orbit coupling and no counterpoise correction. The second continuum is C-PCM, with 1.2 times the van der Waals radii (1.32 Å for H, and at least 2.4 Å for metals) and no surface tensions. The values in a vacuum are on the same structures. There most ions with two or more negative charges don't bind their last electrons, which only the basis holds in. CCSD(T) is a composite estimate of its basis limit in a vacuum, with ωB97M-V's solvation energy added: Hartree–Fock in quadruple zeta, MP2's correlation extrapolated from triple and quadruple zeta (both by PySCF), and Psi4's DLPNO-CCSD(T) less its local MP2 in triple zeta, with its normal cut-offs, but for a tight one on pairs and looser ones on triples. The bases are jun-cc-pV(n+d)Z for H, B to F and Al to Cl, cc-pwCVnZ for the d block, and aug-cc-pwCVnZ less its highest diffuse shell for the heavier p block, with core potentials from Cu on. The d block's outer cores and the heavier p block's d shells are correlated, and other cores are frozen. On 14 small reactions of ours, the local approximation was 0.014 eV (0.6% of their mean size) from canonical CCSD(T) on average, and at most 0.04 eV (3%), and bound every complex a little too weakly.", "charges_and_bond_orders": "Charges, Wiberg's bond orders (both in intrinsic atomic orbitals) and frontier levels are ωB97M-V's in SMD. Atoms are numbered by their lines in that point's own structure, and angles are in degrees.", "free_energies": "A free energy adds to each method's energy the zero-point and thermal terms of a rigid rotor and harmonic oscillator, with Grimme's free-rotor entropy for soft modes, at 1 mol/L. Each state is the lowest arrangement that was found for it, with no symmetry number or entropy of conformers, so values are for one bond. Changes of conformer and of hydrogen bonds, the moves of protons away from an intermediate's centre or within the reactants' and products' complexes, and a metal's uptake of water are all taken to be fast.", "barriers_and_rates": "The barrier is the largest rise in free energy along the path, from the separate reactants, their complex, or any intermediate that is reached before that rise's top. B3LYP-D4, with estimated thermal terms, judges which minima off the path are so reached. But where such a minimum seemed deep enough to raise the barrier, and its way in lay within about 30 kJ/mol of that top, ωB97M-V at 25 °C settles it for all methods. Every method's barrier is along the path that is lowest by ωB97M-V, which needn't be its own lowest. Rates are Eyring's, with no tunnelling or recrossing. The continuum is that of pure water at 25 °C at every temperature, which is a rough stand-in for a hot or concentrated bath, and its own entropy is counted in the energy. Bringing molecules together costs a gas's entropy here, so a barrier from the separate reactants probably grows too fast with temperature, by roughly 15 kJ/mol in 100 K, and these rates give no reliable activation energy."}, "known_errors": "These calculations missed their check against measurements, in every method. On 31 measured rates of molecules in water, ωB97M-V's barriers are 13 kJ/mol (17%) off on average, which is over a hundredfold in rate. It orders 49 of 53 clearly different pairs of molecules' rates rightly, but its differences are about as far off as the measured ones are large. Against 19 etch rates of Si, Ge and their compounds, each taken as one site's barrier, it's 27 kJ/mol (30%) off, and orders only 16 of 21 clear pairs rightly, so it doesn't predict selectivities. Its 22 activation energies are 30 kJ/mol (51%) too low on average. No molecule tested an oxidation, fluoride's attack on Si, or any bond of Si or Ge but Si–O, and nothing tested HfO₂, ZrO₂, a low-k film or any III–V compound but AlN. For bonds of Ge, ωB97M-V rightly makes SiGe slower than Si in TMAH, but with a barrier 40 kJ/mol (46%) too high. That of Ge in H₂O₂ is 57 (83%) too high, which wrongly makes it slower than Si there, though it really etches far faster. In our own tests, three new searches in place of the one, with an earlier and less thorough way of following them up, moved 102 barriers by 4 kJ/mol (6%) on average, 13 of them by over 10, and by at most 26. Converging and vibrating the structures again in a triple-zeta basis on every atom moved 21 smaller cases' barriers by 1.2 kJ/mol (1.4%) on average, and by at most 4. The forces leave out the grid's response. Adding it, on a finer grid, moved 34 structures' free energies by 0.3 kJ/mol on average (0.4% of a typical barrier), and by at most 3.", "separate_reactants": {"about": "The zero of every level is the cluster alone at 1 mol/L, and the etchant together with its waters at 1 mol/L, each in the continuum.", "cluster": {"centre": "Si2", "centre's_charge": 0.28, "centre's_neighbours": [{"atoms": "Si2–Ge3", "group": "GeH₃, which leaves", "length_ang": 2.39, "bond_order": 1.0, "charge": 0.23}, {"atoms": "Si2–Ge1", "group": "GeH₃", "length_ang": 2.391, "bond_order": 1.0, "charge": 0.23, "angle_from_the_leaving_atom": 111}, {"atoms": "Si2–H7", "group": "H", "length_ang": 1.488, "bond_order": 0.96, "charge": -0.12, "angle_from_the_leaving_atom": 110}, {"atoms": "Si2–H8", "group": "H", "length_ang": 1.488, "bond_order": 0.96, "charge": -0.12, "angle_from_the_leaving_atom": 109}], "highest_filled_eV": -9.557, "lowest_empty_eV": 1.316}, "etchant_with_its_waters": {"molecules": "HF + 6 H₂O", "highest_filled_eV": -11.589}}, "mechanism": "associative: the centre takes a new group, and the bond breaks afterwards", "lowest_path_found": [{"point": "the reactants' complex", "molecules": "Ge₂SiH₈ + HF + 6 H₂O", "free_energy_at_25_C_kJ_per_mol": {"ωB97M-V": 28.3, "PBE0-D3(BJ)": 27.7, "r²SCAN-D4": 29.0, "LC-ωPBE-D3(BJ)": 27.0, "ωB97M-V in C-PCM": 43.6}, "energy_without_thermal_terms_by_ωB97M-V_kJ_per_mol": -28.7, "centre": "Si2", "centre's_charge": 0.27, "centre's_neighbours": [{"atoms": "Si2–Ge3", "group": "GeH₃, which leaves", "length_ang": 2.389, "bond_order": 1.0, "charge": 0.23}, {"atoms": "Si2–Ge1", "group": "GeH₃", "length_ang": 2.391, "bond_order": 1.0, "charge": 0.23, "angle_from_the_leaving_atom": 111}, {"atoms": "Si2–H14", "group": "H", "length_ang": 1.489, "bond_order": 0.96, "charge": -0.11, "angle_from_the_leaving_atom": 109}, {"atoms": "Si2–H15", "group": "H", "length_ang": 1.484, "bond_order": 0.96, "charge": -0.12, "angle_from_the_leaving_atom": 110}]}, {"point": "saddle 1", "what": "Between the two ends of its descents, Si2–F4 forms.", "unstable_mode_per_cm": "96i", "that_mode_mostly_changes": ["Si2–F4"], "free_energy_at_25_C_kJ_per_mol": {"ωB97M-V": 69.3, "PBE0-D3(BJ)": 72.1, "r²SCAN-D4": 67.2, "LC-ωPBE-D3(BJ)": 75.3, "ωB97M-V in C-PCM": 87.2}, "energy_without_thermal_terms_by_ωB97M-V_kJ_per_mol": 7.7, "centre": "Si2", "centre's_charge": 0.48, "centre's_neighbours": [{"atoms": "Si2–Ge3", "group": "GeH₃, which leaves", "length_ang": 2.47, "bond_order": 0.86, "charge": 0.08}, {"atoms": "Si2–Ge1", "group": "GeH₃", "length_ang": 2.39, "bond_order": 0.98, "charge": 0.2, "angle_from_the_leaving_atom": 96}, {"atoms": "Si2–F4", "group": "F", "length_ang": 2.102, "bond_order": 0.19, "charge": -0.66, "hydrogen_bonds_accepted": 2, "angle_from_the_leaving_atom": 176}, {"atoms": "Si2–H14", "group": "H", "length_ang": 1.483, "bond_order": 0.93, "charge": -0.15, "angle_from_the_leaving_atom": 96}, {"atoms": "Si2–H15", "group": "H", "length_ang": 1.483, "bond_order": 0.93, "charge": -0.14, "angle_from_the_leaving_atom": 96}]}, {"point": "intermediate 1", "what": "an adduct", "molecules": "Ge₂SiH₈F⁻ + H₃O⁺ + 5 H₂O", "free_energy_at_25_C_kJ_per_mol": {"ωB97M-V": 65.0, "PBE0-D3(BJ)": 68.6, "r²SCAN-D4": 63.5, "LC-ωPBE-D3(BJ)": 73.3, "ωB97M-V in C-PCM": 82.3}, "energy_without_thermal_terms_by_ωB97M-V_kJ_per_mol": 3.3, "centre": "Si2", "centre's_charge": 0.55, "centre's_neighbours": [{"atoms": "Si2–Ge3", "group": "GeH₃, which leaves", "length_ang": 2.508, "bond_order": 0.81, "charge": 0.04}, {"atoms": "Si2–Ge1", "group": "GeH₃", "length_ang": 2.393, "bond_order": 0.96, "charge": 0.18, "angle_from_the_leaving_atom": 93}, {"atoms": "Si2–F4", "group": "F", "length_ang": 1.95, "bond_order": 0.26, "charge": -0.65, "hydrogen_bonds_accepted": 2, "angle_from_the_leaving_atom": 176}, {"atoms": "Si2–H14", "group": "H", "length_ang": 1.486, "bond_order": 0.91, "charge": -0.16, "angle_from_the_leaving_atom": 92}, {"atoms": "Si2–H15", "group": "H", "length_ang": 1.486, "bond_order": 0.92, "charge": -0.15, "angle_from_the_leaving_atom": 93}]}, {"point": "held point 1", "what": "No lower saddle was found for this part, in which Si2–Ge3 breaks. In its place this is the structure relaxed with Si2–Ge3 held apart, from which DFT falls to the bonded side when it's let go.", "force_left_on_that_bond_eV_per_ang": 0.1, "free_energy_at_25_C_kJ_per_mol": {"ωB97M-V": 87.2, "PBE0-D3(BJ)": 98.3, "r²SCAN-D4": 90.8, "LC-ωPBE-D3(BJ)": 108.5, "ωB97M-V in C-PCM": 103.1}, "energy_without_thermal_terms_by_ωB97M-V_kJ_per_mol": 33.1, "centre": "Si2", "centre's_charge": 0.91, "centre's_neighbours": [{"atoms": "Si2–Ge3", "group": "GeH₃, which leaves", "length_ang": 3.907, "bond_order": 0.05, "charge": -0.39}, {"atoms": "Si2–Ge1", "group": "GeH₃", "length_ang": 2.392, "bond_order": 0.97, "charge": 0.19, "angle_from_the_leaving_atom": 74}, {"atoms": "Si2–F4", "group": "F", "length_ang": 1.653, "bond_order": 0.58, "charge": -0.59, "hydrogen_bonds_accepted": 0, "angle_from_the_leaving_atom": 179}, {"atoms": "Si2–H14", "group": "H", "length_ang": 1.473, "bond_order": 0.92, "charge": -0.16, "angle_from_the_leaving_atom": 74}, {"atoms": "Si2–H15", "group": "H", "length_ang": 1.481, "bond_order": 0.93, "charge": -0.15, "angle_from_the_leaving_atom": 75}], "other_imaginary_modes_counted_as_real_per_cm": ["7i"]}, {"point": "intermediate 2", "what": "an intermediate with the bond broken and a new group on the centre", "molecules": "GeSiH₅F + GeH₃⁻ + H₃O⁺ + 5 H₂O", "free_energy_at_25_C_kJ_per_mol": {"ωB97M-V": 86.5, "PBE0-D3(BJ)": 93.6, "r²SCAN-D4": 89.2, "LC-ωPBE-D3(BJ)": 110.6, "ωB97M-V in C-PCM": 98.6}, "energy_without_thermal_terms_by_ωB97M-V_kJ_per_mol": 28.7, "centre": "Si2", "centre's_charge": 0.86, "centre's_neighbours": [{"atoms": "Si2–Ge3", "group": "GeH₃, which leaves", "length_ang": 3.554, "bond_order": 0.08, "charge": -0.28}, {"atoms": "Si2–Ge1", "group": "GeH₃", "length_ang": 2.388, "bond_order": 0.97, "charge": 0.2, "angle_from_the_leaving_atom": 87}, {"atoms": "Si2–F4", "group": "F", "length_ang": 1.687, "bond_order": 0.52, "charge": -0.6, "hydrogen_bonds_accepted": 1, "angle_from_the_leaving_atom": 164}, {"atoms": "Si2–H14", "group": "H", "length_ang": 1.475, "bond_order": 0.92, "charge": -0.16, "angle_from_the_leaving_atom": 64}, {"atoms": "Si2–H15", "group": "H", "length_ang": 1.479, "bond_order": 0.93, "charge": -0.15, "angle_from_the_leaving_atom": 84}]}, {"point": "saddle 2", "what": "Between the two ends of its descents, H29 moves from O9 to Ge3.", "unstable_mode_per_cm": "813i", "that_mode_mostly_changes": ["O9–H29", "Ge3–H29"], "free_energy_at_25_C_kJ_per_mol": {"ωB97M-V": 83.9, "PBE0-D3(BJ)": 93.9, "r²SCAN-D4": 85.7, "LC-ωPBE-D3(BJ)": 103.0, "ωB97M-V in C-PCM": 98.7}, "energy_without_thermal_terms_by_ωB97M-V_kJ_per_mol": 36.0, "note": "By ωB97M-V, with the thermal terms, it lies under a neighbouring minimum, and so is no barrier from that side.", "centre": "Si2", "centre's_charge": 0.93, "centre's_neighbours": [{"atoms": "Si2–Ge3", "group": "GeH₃, which leaves", "length_ang": 3.935, "bond_order": 0.03, "charge": -0.15}, {"atoms": "Si2–Ge1", "group": "GeH₃", "length_ang": 2.391, "bond_order": 0.97, "charge": 0.19, "angle_from_the_leaving_atom": 73}, {"atoms": "Si2–F4", "group": "F", "length_ang": 1.65, "bond_order": 0.58, "charge": -0.6, "hydrogen_bonds_accepted": 0, "angle_from_the_leaving_atom": 170}, {"atoms": "Si2–H14", "group": "H", "length_ang": 1.479, "bond_order": 0.92, "charge": -0.16, "angle_from_the_leaving_atom": 68}, {"atoms": "Si2–H15", "group": "H", "length_ang": 1.48, "bond_order": 0.92, "charge": -0.16, "angle_from_the_leaving_atom": 85}], "other_changing_bonds": [{"atoms": "Ge3–H29", "length_ang": 1.926, "bond_order": 0.47}, {"atoms": "O9–H29", "length_ang": 1.18, "bond_order": 0.45}]}, {"point": "the products' complex", "molecules": "GeSiH₇OF + GeH₄ + 5 H₂O", "free_energy_at_25_C_kJ_per_mol": {"ωB97M-V": -32.6, "PBE0-D3(BJ)": -5.2, "r²SCAN-D4": -13.8, "LC-ωPBE-D3(BJ)": -19.8, "ωB97M-V in C-PCM": -24.8}, "energy_without_thermal_terms_by_ωB97M-V_kJ_per_mol": -85.3, "centre": "Si2", "centre's_charge": 0.93, "centre's_neighbours": [{"atoms": "Si2–Ge3", "group": "GeH₄, which leaves", "length_ang": 4.327, "bond_order": 0, "charge": 0.39}, {"atoms": "Si2–Ge1", "group": "GeH₃", "length_ang": 2.39, "bond_order": 0.97, "charge": 0.18}, {"atoms": "Si2–F4", "group": "F", "length_ang": 1.687, "bond_order": 0.51, "charge": -0.64, "hydrogen_bonds_accepted": 0}, {"atoms": "Si2–O5", "group": "OH₂", "length_ang": 2.305, "bond_order": 0.21, "charge": -0.72, "hydrogen_bonds_accepted": 1}, {"atoms": "Si2–H14", "group": "H", "length_ang": 1.478, "bond_order": 0.92, "charge": -0.17}, {"atoms": "Si2–H15", "group": "H", "length_ang": 1.475, "bond_order": 0.92, "charge": -0.17}]}], "barrier": {"at_25_C_kJ_per_mol": {"ωB97M-V": 87.2, "PBE0-D3(BJ)": 98.3, "r²SCAN-D4": 90.8, "LC-ωPBE-D3(BJ)": 110.6, "ωB97M-V in C-PCM": 103.1}, "range_over_the_methods_kJ_per_mol": 23.4, "that_range_as_percent_of_ωB97M-V's_barrier": 27, "by_ωB97M-V_it_runs": "from the separate reactants to held point 1", "its_parts_by_ωB97M-V_kJ_per_mol": {"energy_in_a_vacuum": 65.1, "the_continuum": -32.0, "zero_point_energy": 4.7, "thermal_enthalpy": 2.2, "minus_T_times_entropy": 47.2}, "the_same_rise_by_the_structures'_B3LYP-D4_kJ_per_mol": 110.8}, "rates": [{"celsius": 25, "barrier_by_ωB97M-V_kJ_per_mol": 87.2, "log10_of_the_rate_per_second_with_1_mol_per_L_of_etchant": {"ωB97M-V": -2.5, "PBE0-D3(BJ)": -4.4, "r²SCAN-D4": -3.1, "LC-ωPBE-D3(BJ)": -6.6, "ωB97M-V in C-PCM": -5.3}, "log10_of_the_dilute_rate_constant_from_the_separate_reactants_by_ωB97M-V_L_per_mol_s": -2.5}, {"celsius": 80, "barrier_by_ωB97M-V_kJ_per_mol": 96.5, "log10_of_the_rate_per_second_with_1_mol_per_L_of_etchant": {"ωB97M-V": -1.4, "PBE0-D3(BJ)": -3.0, "r²SCAN-D4": -1.9, "LC-ωPBE-D3(BJ)": -4.9, "ωB97M-V in C-PCM": -3.8}}], "another_path": {"mechanism": "associative: the centre takes a new group, and the bond breaks afterwards", "points": ["the reactants' complex", "saddle 1", "intermediate 1", {"point": "saddle 3", "what": "Between the two ends of its descents, Si2–Ge3 breaks and H19 moves from O9 to Ge3.", "unstable_mode_per_cm": "817i", "that_mode_mostly_changes": ["O9–H19", "Ge3–H19"], "free_energy_at_25_C_kJ_per_mol": {"ωB97M-V": 88.1, "PBE0-D3(BJ)": 100.9, "r²SCAN-D4": 90.1, "LC-ωPBE-D3(BJ)": 104.8, "ωB97M-V in C-PCM": 99.2}, "energy_without_thermal_terms_by_ωB97M-V_kJ_per_mol": 53.9, "centre": "Si2", "centre's_charge": 0.9, "centre's_neighbours": [{"atoms": "Si2–Ge3", "group": "GeH₃, which leaves", "length_ang": 3.544, "bond_order": 0.06, "charge": -0.2}, {"atoms": "Si2–Ge1", "group": "GeH₃", "length_ang": 2.392, "bond_order": 0.97, "charge": 0.19, "angle_from_the_leaving_atom": 84}, {"atoms": "Si2–F4", "group": "F", "length_ang": 1.659, "bond_order": 0.57, "charge": -0.59, "hydrogen_bonds_accepted": 1, "angle_from_the_leaving_atom": 169}, {"atoms": "Si2–H14", "group": "H", "length_ang": 1.48, "bond_order": 0.92, "charge": -0.14, "angle_from_the_leaving_atom": 65}, {"atoms": "Si2–H15", "group": "H", "length_ang": 1.476, "bond_order": 0.92, "charge": -0.15, "angle_from_the_leaving_atom": 78}], "other_changing_bonds": [{"atoms": "Ge3–H19", "length_ang": 1.944, "bond_order": 0.44}, {"atoms": "O9–H19", "length_ang": 1.173, "bond_order": 0.46}]}, "the products' complex"], "barrier_at_25_C_kJ_per_mol": {"ωB97M-V": 88.1, "PBE0-D3(BJ)": 100.9, "r²SCAN-D4": 90.1, "LC-ωPBE-D3(BJ)": 104.8, "ωB97M-V in C-PCM": 99.2}}, "net_reaction": {"about": "That bond's reaction with the neutral reagent, between separate molecules in the continuum with no explicit water, each at 1 mol/L but for water, which is pure. Against eight measured equilibria, ωB97M-V's net reactions are 28 kJ/mol (109%) too favourable for the four in which HF replaces a borate's OH, and 6 (47%) off on average for the rest. Against the NBS tables (Wagman et al., J. Phys. Chem. Ref. Data 11, Suppl. 2, 1982), ωB97M-V in SMD hydrates a lone HF 14 kJ/mol (43%) too weakly, and a water 4 kJ/mol (16%) too strongly, which by itself makes the side with HF too high.", "smiles": "F + [GeH3][SiH2][GeH3] >> F[SiH2][GeH3] + [GeH4]", "free_energy_at_25_C_kJ_per_mol": {"ωB97M-V": -91.7, "PBE0-D3(BJ)": -72.5, "r²SCAN-D4": -87.4, "LC-ωPBE-D3(BJ)": -81.4, "CCSD(T)": -86.2, "ωB97M-V in C-PCM": -91.9}, "energy_without_thermal_terms_by_ωB97M-V_kJ_per_mol": -83.6}, "other_saddles_or_held_points": {"about": "These are the structures' own B3LYP-D4 energies, with no thermal terms, above the reactants' complex. None is on the paths above.", "list": [{"between": ["the reactants' complex", "intermediate 2"], "is_a_saddle": false, "energy_kJ_per_mol": 85.8, "changing_bonds_ang": ["Si–Ge 3.91"]}]}, "starts_in_the_search": 8959, "doubts": ["Some of these results are doubtful; see the notes after them."], "series": ["Si–GeH₃, with H or GeH₃ on the centre, in which what changes is the number of GeH₃ groups on the centre", "Si(GeH₃)–GeH₃, with H or OH on the centre, in which what changes is the number of OH groups on the centre", "Si(GeH₃)–GeH₃, with H or F on the centre, in which what changes is the number of F groups on the centre", "MH₂ with two M′H₃ groups, one of which leaves, in which what changes is the elements M and M′", "SiH₂(GeH₃)–GeH₃ with each etchant"], "structures_ang": {"the separate cluster": ["Ge -1.961 -0.333 0.190", "Si 0.163 0.576 0.803", "Ge 1.845 -0.081 -0.761", "H -2.370 0.162 -1.212", "H -1.897 -1.874 0.157", "H -3.062 0.081 1.189", "H 0.534 0.108 2.167", "H 0.075 2.062 0.844", "H 1.973 -1.617 -0.805", "H 3.225 0.506 -0.394", "H 1.476 0.410 -2.177"], "the reactants' complex": ["Ge -1.187 3.228 -1.328", "Si -1.699 1.705 0.442", "Ge -0.319 2.132 2.345", "F -1.848 -2.679 0.074", "O 1.810 -1.045 1.128", "O 1.789 0.773 -0.926", "O 2.116 -3.012 -0.744", "O -0.531 -1.782 2.253", "O 0.016 -0.167 -2.761", "O -0.344 -2.618 -1.748", "H -1.820 4.609 -1.055", "H -1.722 2.711 -2.682", "H 0.337 3.423 -1.460", "H -3.130 1.855 0.825", "H -1.498 0.310 -0.022", "H -0.603 3.542 2.905", "H -0.576 1.112 3.475", "H 1.173 2.064 1.962", "H -1.079 -2.078 1.489", "H 2.464 -0.904 1.829", "H 2.097 -2.356 -0.005", "H 1.771 0.187 -0.131", "H 1.619 1.667 -0.594", "H 0.569 -2.821 -1.398", "H 2.236 -3.875 -0.319", "H -1.009 -1.031 2.638", "H 0.956 -1.266 1.589", "H 0.619 0.251 -2.093", "H -0.770 0.400 -2.789", "H -1.162 -2.636 -0.764", "H -0.277 -1.698 -2.134"], "saddle 1": ["Ge 0.640 1.795 -0.388", "Si 0.451 0.174 -2.134", "Ge 2.738 0.471 -3.018", "F -1.510 -0.194 -1.472", "O 0.547 -1.818 1.757", "O -0.381 0.164 3.105", "O -1.541 -2.028 0.376", "O 2.800 -1.327 0.549", "O -2.884 -0.281 2.100", "O -3.271 1.220 -0.125", "H -0.507 1.834 0.643", "H 1.956 1.593 0.403", "H 0.737 3.208 -1.015", "H 0.601 -1.268 -1.824", "H -0.257 0.562 -3.378", "H 3.885 0.097 -2.029", "H 3.104 1.920 -3.469", "H 3.052 -0.392 -4.282", "H -1.512 -1.374 -0.377", "H 1.394 -1.606 1.240", "H 0.283 -1.003 2.323", "H -0.069 1.001 2.725", "H -1.324 0.087 2.810", "H -0.266 -1.946 1.102", "H -2.146 -1.602 1.023", "H 2.881 -1.750 -0.321", "H 2.900 -0.377 0.368", "H -3.683 -0.356 2.644", "H -3.109 0.335 1.353", "H -2.917 2.114 -0.010", "H -2.594 0.748 -0.680"], "intermediate 1": ["Ge 0.657 1.770 -0.318", "Si 0.327 0.211 -2.104", "Ge 2.650 0.543 -2.988", "F -1.486 -0.147 -1.481", "O 0.567 -1.828 1.725", "O -0.288 0.173 3.088", "O -1.577 -2.014 0.408", "O 2.774 -1.510 0.388", "O -2.823 -0.222 2.136", "O -3.287 1.261 -0.092", "H -0.524 1.976 0.659", "H 1.879 1.361 0.539", "H 1.000 3.162 -0.904", "H 0.553 -1.242 -1.891", "H -0.313 0.677 -3.362", "H 3.016 1.970 -3.515", "H 3.023 -0.374 -4.202", "H 3.811 0.249 -1.978", "H -1.536 -1.381 -0.352", "H 1.402 -1.659 1.170", "H 0.342 -0.997 2.285", "H 0.029 1.015 2.725", "H -1.239 0.118 2.810", "H -0.265 -1.951 1.104", "H -2.147 -1.548 1.062", "H 2.910 -0.610 0.046", "H 2.797 -2.076 -0.400", "H -3.608 -0.301 2.699", "H -3.071 0.391 1.394", "H -2.964 2.170 0.005", "H -2.611 0.813 -0.656"], "held point 1": ["Ge -0.957 2.905 -0.144", "Si -1.176 0.991 1.274", "Ge 2.660 1.698 1.053", "F -2.794 0.665 1.364", "O 0.927 -2.542 -0.142", "O -1.532 -3.126 0.081", "O 1.790 -1.489 2.026", "O -1.250 0.075 -2.543", "O 1.281 -0.308 -1.424", "O -3.084 -1.211 -0.991", "H -2.212 2.992 -1.039", "H -0.868 4.193 0.697", "H 0.282 2.813 -1.049", "H -0.578 -0.244 0.739", "H -0.746 1.224 2.672", "H 3.960 1.702 1.977", "H 3.317 2.499 -0.158", "H 1.979 2.971 1.726", "H -3.345 -0.605 -0.279", "H 1.035 -1.733 -0.744", "H 1.262 -2.210 0.772", "H -0.085 -2.770 -0.065", "H -1.743 -3.952 -0.382", "H 1.990 -0.571 1.700", "H 2.642 -1.840 2.331", "H -0.356 0.038 -2.134", "H -1.426 1.017 -2.688", "H 1.994 -0.300 -2.082", "H 1.616 0.242 -0.669", "H -2.454 -0.693 -1.556", "H -2.127 -2.431 -0.320"], "intermediate 2": ["Ge -1.670 1.535 2.421", "Si -1.430 1.455 0.046", "Ge 1.891 2.634 0.506", "F -2.794 0.595 -0.452", "O 1.931 -1.296 -1.477", "O -2.266 -2.101 -0.694", "O 1.649 -1.117 1.039", "O -0.811 -2.051 1.664", "O -0.266 -2.076 -2.553", "O 2.543 1.042 -2.383", "H -0.477 0.862 3.121", "H -1.744 3.001 2.893", "H -2.966 0.820 2.869", "H -0.357 0.606 -0.503", "H -1.624 2.727 -0.684", "H 2.020 3.857 1.528", "H 0.268 2.603 0.624", "H 2.050 1.522 1.657", "H 2.456 1.656 -1.604", "H 2.183 -0.375 -1.845", "H 1.802 -1.209 -0.449", "H 1.039 -1.582 -1.899", "H -2.992 -2.734 -0.813", "H 0.738 -1.426 1.292", "H 1.703 -0.177 1.302", "H -0.758 -2.940 2.046", "H -1.353 -2.152 0.847", "H -1.019 -2.086 -1.910", "H -0.542 -1.478 -3.265", "H 3.476 1.102 -2.647", "H -2.680 -1.216 -0.675"], "saddle 2": ["Ge -1.289 0.683 -2.038", "Si 0.188 2.486 -2.573", "Ge -0.334 2.513 1.326", "F 0.152 2.614 -4.218", "O 1.534 -1.759 -1.590", "O 2.488 0.236 0.048", "O 0.214 -3.045 0.478", "O -2.103 -1.712 1.268", "O -0.486 -0.202 2.824", "O 1.726 -1.388 2.141", "H -1.071 0.158 -0.612", "H -1.032 -0.472 -3.031", "H -2.755 1.135 -2.190", "H -0.244 3.812 -2.084", "H 1.608 2.225 -2.247", "H 0.637 2.462 0.065", "H -1.620 3.036 0.576", "H 0.172 3.878 1.941", "H 0.411 -0.647 2.617", "H -1.155 -0.728 2.303", "H 0.998 -2.254 -0.927", "H 2.125 -0.389 -0.626", "H 1.851 0.970 0.082", "H 0.121 -4.010 0.474", "H 0.910 -1.525 -2.295", "H 2.082 -0.775 1.450", "H -2.471 -1.185 0.539", "H -2.860 -2.173 1.664", "H -0.438 0.853 2.299", "H -0.671 -2.687 0.718", "H 1.312 -2.110 1.617"], "the products' complex": ["Ge 2.351 1.457 -0.095", "Si 1.577 0.156 -1.944", "Ge 2.229 -2.579 1.345", "F 3.043 -0.225 -2.685", "O -0.511 0.583 -1.063", "O -1.800 2.226 1.951", "O -2.792 -2.196 0.341", "O -1.078 -0.390 1.412", "O -1.103 3.180 -0.525", "O -2.424 -1.078 -2.148", "H 3.884 1.357 0.074", "H 1.698 1.024 1.232", "H 2.008 2.950 -0.308", "H 0.941 0.885 -3.061", "H 1.084 -1.211 -1.688", "H 1.110 -3.117 0.439", "H 2.990 -3.756 1.982", "H 3.200 -1.724 0.515", "H -1.724 -0.438 -1.869", "H -1.337 2.944 0.408", "H -0.734 1.548 -0.980", "H -1.548 1.278 1.853", "H -1.266 2.554 2.691", "H -3.721 -2.092 0.595", "H -2.735 -1.855 -0.587", "H -0.629 0.223 -0.146", "H -0.374 -0.840 1.904", "H 1.612 -1.713 2.459", "H -0.237 3.612 -0.462", "H -1.725 -1.093 1.138", "H -1.988 -1.670 -2.779"], "saddle 3": ["Ge 1.572 -0.294 1.913", "Si 2.367 -0.835 -0.278", "Ge 1.766 2.596 -0.928", "F 2.913 -2.397 -0.145", "O -2.003 1.488 -3.110", "O 0.443 -3.919 0.113", "O -1.465 -1.887 -0.016", "O -2.226 -0.862 2.386", "O -0.818 0.865 -0.830", "O -2.177 1.618 1.263", "H 2.773 0.136 2.780", "H 0.957 -1.564 2.538", "H 0.529 0.828 1.922", "H 3.551 -0.061 -0.713", "H 1.352 -0.905 -1.346", "H 2.852 2.675 0.213", "H 2.719 2.608 -2.186", "H 1.316 4.110 -0.940", "H 0.201 1.445 -0.849", "H -2.205 2.436 -3.170", "H -2.855 1.045 -3.246", "H -1.094 -1.083 -0.425", "H 1.373 -3.648 0.022", "H -0.741 -2.554 -0.006", "H -1.365 1.212 -0.045", "H -1.478 -0.931 2.998", "H -1.918 -1.318 1.559", "H -1.302 1.108 -1.678", "H 0.302 -4.552 -0.608", "H -2.256 0.754 1.748", "H -3.086 1.889 1.066"]}, "notes_on_the_results": {"doubts": ["The highest point of the climb is held point 1, and no saddle, so the barrier is only a rough one."]}, "run_times": ["search by a learned potential (OrbMol-v2) plus a model of solvation (31 atoms): 925 s on 32 vCPUs (Intel Xeon).", "convergence of saddles, with the descents to their ends, by B3LYP-D4 in C-PCM water, in PySCF, 5 runs (31 atoms): 550 to 1,030 s each on 16 vCPUs (AMD EPYC, Intel Xeon).", "relaxation of the lowest candidates by B3LYP-D4 in C-PCM water, in PySCF, 4 runs (31 atoms): 517 to 753 s each on 16 vCPUs (AMD EPYC).", "vibrations by B3LYP-D4 in C-PCM water, in PySCF, 8 runs (31 atoms): 717 to 1,103 s each on 32 vCPUs (AMD EPYC, Intel Xeon).", "def2-TZVPD single points in PySCF, in four functionals in SMD water, and in ωB97M-V also in C-PCM and a vacuum, 9 runs (31 atoms): 572 to 915 s each on 8 vCPUs (AMD EPYC, Intel Xeon).", "search by a learned potential (OrbMol-v2) plus a model of solvation, 2 runs (11 to 20 atoms): 15 to 680 s each on 16 vCPUs (Intel Xeon).", "relaxation of the lowest candidates by B3LYP-D4 in C-PCM water, in PySCF, 5 runs (2 to 20 atoms): 12 to 271 s each on 4 vCPUs (AMD EPYC, Intel Xeon).", "vibrations by B3LYP-D4 in C-PCM water, in PySCF, 4 runs (2 to 11 atoms): 7 to 201 s each on 4 vCPUs (AMD EPYC).", "vibrations by B3LYP-D4 in C-PCM water, in PySCF (20 atoms): 299 s on 16 vCPUs (Intel Xeon).", "search by a learned potential (OrbMol-v2) plus a model of solvation, 3 runs (2 to 8 atoms): 11 to 27 s each on 4 vCPUs (AMD EPYC).", "def2-TZVPD single points in PySCF, in four functionals in SMD water, and in ωB97M-V also in C-PCM and a vacuum, 5 runs (2 to 20 atoms): 11 to 288 s each on 4 vCPUs (AMD EPYC, Intel Xeon)."]}